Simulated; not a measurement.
{"formula": "Y6BiP3S2", "space_group": "C2/m", "property": "relaxed structure and formation energy", "method": {"name": "r²SCAN", "program": "dft", "known_error": "On compounds other than oxides and halides in our tests, it missed measured formation enthalpies by 0.06 eV per atom and volumes by 1.6% on average. Its competing phases and elements may have used any of our builds. Put on one zero, their energies agreed within 0.13 meV per atom in nine of ten, but about one magnetic run in fifty ended in another state."}, "notes": ["A learned potential took the relaxation's first steps, and DFT finished it. No distortion of lower symmetry was looked for, except any that an order of spins or orbitals brings, so the crystal may be unstable against one.", "The values with spin–orbit coupling rest on a further run, with no atom moved. All the others leave it out.", "The hull is built from a list of measured and predicted phases of these elements, in the same method. Most of those were relaxed by a learned potential and then loosely by DFT, which in a few left the potential's cell as it was.", "In our tests the cohesive energies of 22 transition metals missed by 0.4 eV per atom on average, and a compound carries its elements' errors in proportion.", "Without spin–orbit coupling, which lowers free atoms of Tl, Pb, Bi and Po, the cohesive energy is too high.", "The states at the Fermi level are averaged over about 0.1 eV.", "A label such as Y1 counts that element's sites, in the structure's order.", "Our list of phases has no other structure of this formula, so none was compared."], "values": {"formation_energy_eV_per_atom": -1.881, "energy_above_hull_meV_per_atom": 61, "cohesive_energy_eV_per_atom": 5.47, "band_gap_eV": 0.0, "states_at_fermi_level_per_eV_per_atom": 0.29, "unenhanced_sommerfeld_coefficient_mJ_per_K2_per_mol_of_atoms": 0.68, "density_g_per_cm3": 5.24, "volume_Å3_per_atom": 23.77, "magnetic_order": "none", "formation_energy_with_spin_orbit_eV_per_atom": -1.879, "band_gap_with_spin_orbit_eV": 0.0, "states_at_fermi_level_with_spin_orbit_per_eV_per_atom": 0.29, "dimensions_of_bonding": 3, "is_polar": false, "nearest_neighbours_Å": {"Y–P": 2.74, "Y–S": 2.84, "Y–Bi": 3.0}, "neighbours": {"Y1": "3 P (2 at 2.83 and 1 at 2.85 Å) and 3 S (1 at 2.84 and 2 at 2.90 Å) [YP₃S₃ octahedron]", "Y2": "3 P (1 at 2.74 and 2 at 2.86 Å), 2 S at 2.94 Å and 1 Bi at 3.01 Å", "Y3": "3 P (2 at 2.75 and 1 at 2.84 Å), 1 S at 2.95 Å and 2 Bi at 3.00 Å [YP₃S, with angles of 92, 95 and 174°]", "Bi": "6 Y (4 at 3.00 and 2 at 3.01 Å) [octahedron, angles 85 to 95°]", "P1": "6 Y (4 at 2.75 and 2 at 2.85 Å)", "P2": "6 Y at 2.74 to 2.86 Å", "S": "6 Y at 2.84 to 2.95 Å"}, "shortest_distances_of_other_pairs_Å": {"Y–Y": 3.73}, "lowest_mixture_of_other_formulas": [{"formula": "Y3P2S", "space_group": "Immm", "share_of_atoms": 0.5, "formation_energy_eV_per_atom": -2.08, "structure_is_from": "OQMD"}, {"formula": "Y2PS", "space_group": "R-3m", "share_of_atoms": 0.333, "formation_energy_eV_per_atom": -2.142, "structure_is_from": "the Materials Project"}, {"formula": "YBi", "space_group": "Fm-3m", "share_of_atoms": 0.167, "formation_energy_eV_per_atom": -1.128, "structure_is_from": "the Materials Project"}], "energy_above_that_mixture_meV_per_atom": 61}, "structure": {"cell": {"a": 17.742, "b": 4.05, "c": 8.174, "beta": 103.79}, "sites": [["Y", "4i", 0.1653, 0, 0.5887], ["Y", "4i", 0.1749, 0, 0.0809], ["Y", "4i", 0.4989, 0, 0.271], ["Bi", "2a", 0, 0, 0], ["P", "2c", 0, 0, 0.5], ["P", "4i", 0.3339, 0, 0.1698], ["S", "4i", 0.3302, 0, 0.662]], "relaxed_in": "r²SCAN", "before_relaxation": {"source": "a calculated one from the Alexandria database", "space_group": "C2/m", "cell": {"a": 17.76, "b": 4.054, "c": 8.19, "beta": 103.77}, "sites": [["Y", "4i", 0.1654, 0, 0.5894], ["Y", "4i", 0.1757, 0, 0.0815], ["Y", "4i", 0.4994, 0, 0.2728], ["Bi", "2a", 0, 0, 0], ["P", "2c", 0, 0, 0.5], ["P", "4i", 0.3347, 0, 0.1695], ["S", "4i", 0.3302, 0, 0.6619]]}}, "notes_on_the_results": {"notes": ["Through its 3 P and 3 S, Y1 shares edges with 12 Y, and corners with 6 Y (Y–P/S–Y 177 to 180°). Through its 3 P and 2 S, Y2 shares edges with 8 Y, and corners with 9 Y (Y–P/S–Y 94 to 179°). Through its 3 P and 1 S, Y3 shares edges with 5 Y, and corners with 10 Y (Y–P/S–Y 94 to 180°). That count leaves out Bi.", "The formation energy is relative to hcp Y (ferromagnetic in r²SCAN, unlike the real metal; the moments lower that metal by about 40 meV per Y atom), rhombohedral Bi, black P (measured enthalpies usually start from red P or else from white P, which lies higher) and orthorhombic S₈.", "No lower state came from starting with parallel spins."]}, "run_times": {"relaxation_and_ground_state": ["The learned potential PET-MAD, first guess at the structure, which DFT may not use (12 atoms): 12 s on 4 vCPUs (Intel Xeon).", "r²SCAN single point, 2 runs (12 atoms): 13 s (36 k-points, spin-polarised) and 22 s (135 k-points, light settings) on 4 vCPUs (AMD EPYC).", "r²SCAN single point, 3 runs (12 atoms): from 7 s (135 k-points, spin-polarised, light settings) to 10 s (288 k-points) on 16 vCPUs (AMD EPYC), summing to 25 s.", "r²SCAN relaxation (12 atoms, 135 k-points, 5 steps): 13 s on 16 vCPUs (AMD EPYC).", "r²SCAN single point with band energies (12 atoms, 160 k-points, bands at 225 k-points): 41 s on 16 vCPUs (Intel Xeon).", "r²SCAN single point with density of states (12 atoms, 80 k-points, 640-point k-mesh for the density of states): 12 s on 16 vCPUs (AMD EPYC).", "r²SCAN+SOC single point with density of states (12 atoms, 80 k-points, 640-point k-mesh for the density of states): 56 s on 16 vCPUs (Intel Xeon).", "Together these used 42 vCPU-minutes."]}}